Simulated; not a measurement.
{"reaction": "[Si(OH)₄] + C₃H₄O₄ ⇌ [Si(C₃H₃O₄)(OH)₃(H₂O)]", "what": "Exchange of hydroxide, oxide or water for C₃H₄O₄, to give Si(IV) with 1 × malonate, at a net charge of 0", "ligand": {"name": "malonate", "as_a_neutral_molecule": "C₃H₄O₄", "SMILES_without_its_movable_protons,_and_with_its_donors_numbered": "[O-:1]C(=[O:2])CC([O-:3])=[O:4]"}, "about": "An equilibrium in water at 25 °C and infinite dilution, of the sort that decides what wet etches, cleans and polishes dissolve and keep in solution. A complex here has one central atom, and is given in its lowest form found, with whatever number of bound waters that has. Ions and ligands are crossed to fill series, so many of these species would really precipitate, polymerise or react further, or form too slowly to be seen, and none of that is considered.", "series": ["Exchange of hydroxide, oxide or water for C₃H₄O₄, to give M(IV) with 1 × malonate, at a net charge of 0", "Exchange of hydroxide, oxide or water for L, with a charge of 0, to give Si(IV) with 1 × L, at a net charge of 0", "Exchange of hydroxide, oxide or water for C₃H₄O₄, to give Si(IV) with n × malonate, at a net charge of 0", "Exchange of hydroxide, oxide or water for C₃H₄O₄, to give Si(IV) with 1 × malonate, at a net charge of q"], "method": {"solvent": "There are two models of the water, both inside a continuum. The fuller one gives each solute 12 explicit outer waters, beyond any that are bound to its centre. The other has no outer waters. The continuum has no hydrogen bonds, and hydrates small or highly charged ions too weakly, so without outer waters a reaction that neutralises charge is often too favourable by many powers of ten.", "structures": "The learned potential OrbMol-v2, with a cheap continuum and corrections from DFT, searched the number of bound waters, the donors, the protons' places, the shape and the conformation. The lowest forms were then relaxed in B3LYP-D4 by PySCF, in C-PCM water with SMD's radii, with def2-SVP on H to F, def2-TZVP on heavier atoms (less the main groups' f functions), and diffuse functions on N, chalcogens and halogens. They were ranked by their free energy in ωB97M-V, the main method, less 8 kJ/mol for each bound water, which is our estimate of its gain from outer waters. The lowest was given outer waters, as were any close second and any likely form with one or two more bound waters, which may last only among outer ones. The lowest of those was then taken, by that method and the potential's vibrations, or by DFT's own where those were in doubt. It's used in every method. The model with no outer waters uses the form from which that cluster was begun, which needn't be its own lowest. Except under its clusters, a species is described below as it is with no outer waters.", "outer_waters": "The learned potential searched about 250 arrangements of the outer waters on that form, and B3LYP-D4 relaxed the whole of the likeliest cluster in which the solute keeps its protons and ligands. Its vibrations are from one-sided differences of DFT's forces, less the potential's estimate of their anharmonic error. A solute X has the chemical potential of X(H₂O)₁₂, less that of (H₂O)₁₂ at a twelfth of the liquid's concentration. One minimum so stands for the liquid's many arrangements. Bound waters may come off as it relaxes, which leaves more than 12 outer ones, and those further ones are subtracted at water's own chemical potential. The solute's conformation isn't searched again among the waters, so it may keep an inner hydrogen bond that they would really open. A free ligand, or an ion with only water's ligands, usually has the mean of two or three independent searches. Any CCSD(T) value with outer waters is ωB97M-V's, plus what CCSD(T) changes in the reaction without them, in which each proton is for this counted as H₃O⁺ less H₂O. There is none if a species has another form among the waters.", "free_energies": "All methods share the terms for nuclear motion: a rigid rotor with B3LYP-D4's unscaled harmonic vibrations, from differences of its forces, with Grimme's free-rotor entropy for modes under about 100 cm⁻¹. Small imaginary wavenumbers, which waters' nearly free turns often give, count as real. The terms include the spin's multiplicity and the symmetry number, which for a complex and its clusters is that of its donors on the nearest ideal polyhedron, halved if it's chiral and its ligand isn't. A linear complex has the whole molecule's, if that is larger. Other forms, conformers and orbital degeneracy aren't counted. Solutes are at 1 mol/L, and water is the pure liquid.", "open_forms": "Where one of the free ligand's lowest forms was closed by a hydrogen bond from an acidic OH, its open conformers were searched too, and the lowest was also given outer waters, unless it lay far higher.", "energies": "Final energies are single points by PySCF, in the def2-TZVPD basis with density fitting, in SMD's continuum of water at 25 °C, with SMD18's radii for Br and I and at least 2 Å for each metal. Elements past Kr have def2's scalar-relativistic core potentials, and there is no other relativity, no spin–orbit coupling and no counterpoise correction. The second continuum is C-PCM, with 1.2 times the van der Waals radii (1.32 Å for H, and at least 2.4 Å for metals) and no surface tensions. The values in a vacuum are on the same structures. There most ions with two or more negative charges don't bind their last electrons, which only the basis holds in. CCSD(T) is a composite estimate of its basis limit in a vacuum, with ωB97M-V's solvation energy added: Hartree–Fock in quadruple zeta, MP2's correlation extrapolated from triple and quadruple zeta (both by PySCF), and Psi4's DLPNO-CCSD(T) less its local MP2 in triple zeta, with its normal cut-offs, but for a tight one on pairs and looser ones on triples. The bases are jun-cc-pV(n+d)Z for H, B to F and Al to Cl, cc-pwCVnZ for the d block, and aug-cc-pwCVnZ less its highest diffuse shell for the heavier p block, with core potentials from Cu on. The d block's outer cores and the heavier p block's d shells are correlated, and other cores are frozen. On 14 small reactions of ours, the local approximation was 0.014 eV (0.6% of their mean size) from canonical CCSD(T) on average, and at most 0.04 eV (3%), and bound every complex a little too weakly.", "water": "With outer waters, a water molecule's chemical potential is the step from (H₂O)₁₂ to (H₂O)₁₃, by the means of about 16 searches of each. Without them, it's that of one molecule in the continuum, at 55.34 mol/L.", "properties": "Charges, spins and Wiberg's bond orders are of ωB97M-V's orbitals in SMD, in intrinsic atomic orbitals that are built on the free atoms' Hartree–Fock orbitals. The frontier levels are that calculation's too, where the lowest empty one is often a diffuse state, and the dipole is about the centre of mass.", "tests": "Of 464 species that were searched again with twice the starts, 13 came out over 14 kJ/mol lower with outer waters, which is 2.5 powers of ten in a constant, and 13 as much higher. The largest fall was 25 kJ/mol. Of 925 searches of outer waters on ions that had several, 1 ended over 25 kJ/mol above their middle one, or the lower of two. Such a stray is left out, but wouldn't be noticed in a complex with a ligand, which nearly always has only one. In 189 reactions with no outer waters, ωB97M-V/def2-QZVPPD was 2.9 kJ/mol from the main method on average (4.2% of their free energies' mean size). In 189 reactions with no outer waters, ωB97M-V by Psi4 was 0.9 kJ/mol from the main method on average (1.3% of their free energies' mean size).", "runs": "The runs below include those on rival forms, whose warnings needn't apply to the forms that are used."}, "results": [{"model": "with 12 outer waters", "equation": "[Si(OH)₄] + C₃H₄O₄ ⇌ [Si(C₃H₃O₄)(OH)₃(H₂O)]", "known_error": "We found too few measured constants of this sort to check it. As a rough guide, this is the check of our binding constants. Against 553 binding constants that were measured, or follow from measured constants, ωB97M-V's values with 12 outer waters were 2.5 powers of ten off on average (50% of their mean size), with a mean error of +1.8.", "scatter": "Independent searches of one solute's outer waters scatter by about 6 kJ/mol, which here is a standard deviation of about 1.3 in the value.", "log₁₀ K of exchange": {"ωB97M-V": -6.3, "PBE0-D3(BJ)": -7.9, "r²SCAN-D4": -7.1}, "agreement": "The 3 methods agree in sign, and span 1.6, or 25% of ωB97M-V's value. They share the structures and the model of the water, whose errors aren't in that spread."}, {"model": "with no outer waters", "equation": "[Si(OH)₄] + C₃H₄O₄ ⇌ [Si(C₃H₃O₄)(OH)₃] + H₂O", "known_error": "We found too few measured constants of this sort to check it. As a rough guide, this is the check of our binding constants. Against 553 binding constants that were measured, or follow from measured constants, ωB97M-V's values with no outer waters were 9.3 powers of ten off on average (185% of their mean size), with a mean error of +9.3.", "log₁₀ K of exchange": {"ωB97M-V": -4.2, "PBE0-D3(BJ)": -4.5, "r²SCAN-D4": -4.4, "LC-ωPBE-D3(BJ)": -4.3, "CCSD(T)": -4.1}, "agreement": "The 5 methods agree in sign, and span 0.4, or 10% of ωB97M-V's value. They share the structures and the model of the water, whose errors aren't in that spread.", "in_another_continuum": {"ωB97M-V in C-PCM": -4.1}}], "free_energy's_parts_kJ_per_mol": {"ωB97M-V energy in a vacuum": 6.6, "ωB97M-V SMD solvation": 4.3, "B3LYP-D4 nuclear motion, with spin and symmetry": 13.0, "total with no outer waters": 23.9, "ωB97M-V change to the model with outer waters": 11.9, "total with 12 outer waters": 35.8}, "species": [{"species": "[Si(OH)₄]", "spin": "singlet", "coordination_number": 4, "shape": "tetrahedral", "bonds_to_the_centre": [{"donor": "OH", "B3LYP-D4_lengths_Å": [1.635, 1.635, 1.635, 1.635], "ωB97M-V_bond_orders": [0.75, 0.75, 0.75, 0.75]}], "ωB97M-V_charges_e": {"Si": 1.97, "OH, on average": -0.49}, "most_positive_proton": {"on": "O", "ωB97M-V_charge_e": 0.426, "B3LYP-D4_bond_length_Å": 0.969}, "ωB97M-V_levels_eV": {"highest filled": -11.396, "lowest empty": 0.559}, "ωB97M-V_dipole_D": 0.03, "ωB97M-V_SMD_solvation_energy_kJ_per_mol": -68.9, "CCSD_T1_diagnostic": 0.011, "B3LYP-D4_zero_point_energy_kJ_per_mol": 148.4, "B3LYP-D4_symmetric_stretch_of_the_bonds_to_the_centre_cm⁻¹": 768, "symmetry_number": 12, "searched": {"relaxations by the learned potential": 264, "constitutions ranked by DFT": 4, "forms that DFT began to relax": 3}, "its_clusters_with_outer_waters": [{"hydrogen_bonds_given_to_the_outer_waters": 4, "hydrogen_bonds_taken_from_them": 5, "ωB97M-V_charge_on_them_e": 0.13, "B3LYP-D4_bonds_to_the_centre_Å": {"OH": [1.63, 1.635, 1.639, 1.642]}, "ωB97M-V_chemical_potential_less_that_with_no_outer_waters_kJ_per_mol": 4.4}, {"hydrogen_bonds_given_to_the_outer_waters": 4, "hydrogen_bonds_taken_from_them": 4, "ωB97M-V_charge_on_them_e": 0.17, "B3LYP-D4_bonds_to_the_centre_Å": {"OH": [1.634, 1.635, 1.635, 1.64]}, "ωB97M-V_chemical_potential_less_that_with_no_outer_waters_kJ_per_mol": -0.4}, {"hydrogen_bonds_given_to_the_outer_waters": 4, "hydrogen_bonds_taken_from_them": 4, "ωB97M-V_charge_on_them_e": 0.17, "B3LYP-D4_bonds_to_the_centre_Å": {"OH": [1.622, 1.634, 1.637, 1.65]}, "ωB97M-V_chemical_potential_less_that_with_no_outer_waters_kJ_per_mol": -0.3}]}, {"species": "C₃H₄O₄", "spin": "singlet", "the_ligands'_movable_protons_are_on": {"carboxyl O": 2}, "most_positive_proton": {"on": "O", "ωB97M-V_charge_e": 0.434, "B3LYP-D4_bond_length_Å": 0.977}, "ωB97M-V_most_negative_donor's_charge_e": -0.59, "ωB97M-V_levels_eV": {"highest filled": -10.992, "lowest empty": 0.852}, "ωB97M-V_dipole_D": 4.01, "ωB97M-V_SMD_solvation_energy_kJ_per_mol": -56.5, "CCSD_T1_diagnostic": 0.0157, "B3LYP-D4_zero_point_energy_kJ_per_mol": 200.4, "symmetry_number": 1, "searched": {"relaxations by the learned potential": 352, "constitutions ranked by DFT": 2, "forms that DFT began to relax": 8}, "other_forms": [{"form": "C₃H₄O₄", "spin": "singlet", "the_ligands'_movable_protons_are_on": {"carboxyl O": 2}, "conformation": "closed by a hydrogen bond from an acidic OH to another of its oxygens", "free_energy_above_it_with_no_outer_waters_kJ_per_mol": {"ωB97M-V": -3.6, "PBE0-D3(BJ)": -7.9, "r²SCAN-D4": -8.0, "LC-ωPBE-D3(BJ)": -5.3}}], "forms_compared_with_outer_waters": {"about": "Each is from its own search, and as DFT left it. Their free energies are by ωB97M-V and the learned potential's vibrations, and are unsure by about 10 kJ/mol. ", "forms": [{"form": "C₃H₄O₄", "spin": "singlet", "the_ligands'_movable_protons_are_on": {"carboxyl O": 2}, "free_energy_kJ_per_mol": 0}, {"form": "C₃H₄O₄", "spin": "singlet", "the_ligands'_movable_protons_are_on": {"carboxyl O": 2}, "conformation": "closed by a hydrogen bond from an acidic OH to another of its oxygens", "free_energy_kJ_per_mol": 7}]}, "its_clusters_with_outer_waters": [{"hydrogen_bonds_given_to_the_outer_waters": 2, "hydrogen_bonds_taken_from_them": 4, "ωB97M-V_charge_on_them_e": 0.11, "ωB97M-V_chemical_potential_less_that_with_no_outer_waters_kJ_per_mol": 4.6}, {"hydrogen_bonds_given_to_the_outer_waters": 2, "hydrogen_bonds_taken_from_them": 5, "ωB97M-V_charge_on_them_e": 0.05, "ωB97M-V_chemical_potential_less_that_with_no_outer_waters_kJ_per_mol": -3.6}, {"hydrogen_bonds_given_to_the_outer_waters": 2, "hydrogen_bonds_taken_from_them": 3, "ωB97M-V_charge_on_them_e": 0.13, "ωB97M-V_chemical_potential_less_that_with_no_outer_waters_kJ_per_mol": 4.9}]}, {"species": "[Si(C₃H₃O₄)(OH)₃]", "spin": "singlet", "coordination_number": 4, "shape": "tetrahedral", "bonds_to_the_centre": [{"donor": "carboxyl O of C₃H₃O₄", "B3LYP-D4_lengths_Å": [1.679], "ωB97M-V_bond_orders": [0.6]}, {"donor": "OH", "B3LYP-D4_lengths_Å": [1.62, 1.622, 1.625], "ωB97M-V_bond_orders": [0.78, 0.78, 0.78]}], "ωB97M-V_charges_e": {"Si": 1.97, "C₃H₃O₄": -0.55, "OH, on average": -0.47}, "the_ligands'_movable_protons_are_on": {"carboxyl O": 1}, "most_positive_proton": {"on": "O", "ωB97M-V_charge_e": 0.434, "B3LYP-D4_bond_length_Å": 0.977}, "ωB97M-V_levels_eV": {"highest filled": -11.039, "lowest empty": 0.612}, "ωB97M-V_dipole_D": 4.67, "ωB97M-V_SMD_solvation_energy_kJ_per_mol": -90.3, "CCSD_T1_diagnostic": 0.0143, "B3LYP-D4_zero_point_energy_kJ_per_mol": 286.9, "symmetry_number": 3, "searched": {"relaxations by the learned potential": 660, "constitutions ranked by DFT": 29, "forms that DFT began to relax": 12}, "other_forms": [{"form": "[Si(C₃H₂O₄)(OH)₂]", "spin": "singlet", "shape": "tetrahedral", "donors": {"carboxyl O of C₃H₂O₄": 2, "OH": 2}, "free_energy_above_it_with_no_outer_waters_kJ_per_mol": {"ωB97M-V": 14.4, "PBE0-D3(BJ)": 10.5, "r²SCAN-D4": 13.7, "LC-ωPBE-D3(BJ)": 10.7}}], "B3LYP-D4_harmonic_wavenumbers_cm⁻¹": "37 42 46 65 90 149 160 230 274 288 295 308 333 371 396 416 503 583 610 653 723 768 780 785 822 865 915 960 966 977 998 1158 1184 1269 1321 1382 1404 1745 1763 3081 3142 3690 3798 3805 3811", "B3LYP-D4_atoms_Å": "Si 0.000 0.000 0.000; O -0.166 1.579 0.546; C -1.122 2.048 1.355; O -2.040 1.360 1.752; C -0.927 3.502 1.707; C 0.276 3.712 2.600; O 0.876 2.824 3.173; O 0.589 5.001 2.716; H -0.800 4.093 0.787; H -1.815 3.877 2.236; O -1.235 -0.182 -1.040; O 1.477 -0.117 -0.656; O 0.039 -1.059 1.228; H -1.350 -1.020 -1.515; H 1.694 0.376 -1.462; H 1.342 5.105 3.330; H -0.751 -1.179 1.777", "forms_compared_with_outer_waters": {"about": "Each is from its own search, and as DFT left it. Their free energies are by ωB97M-V and the learned potential's vibrations, and are unsure by about 10 kJ/mol. ", "forms": [{"form": "[Si(C₃H₃O₄)(OH)₃(H₂O)]", "spin": "singlet", "shape": "trigonal bipyramidal", "donors": {"carboxyl O of C₃H₃O₄": 1, "OH": 3, "H₂O": 1}, "the_ligands'_movable_protons_are_on": {"carboxyl O": 1}, "free_energy_kJ_per_mol": 0}, {"form": "[Si(C₃H₃O₄)(OH)₃]", "spin": "singlet", "shape": "tetrahedral", "donors": {"carboxyl O of C₃H₃O₄": 1, "OH": 3}, "the_ligands'_movable_protons_are_on": {"carboxyl O": 1}, "free_energy_kJ_per_mol": 13}]}, "its_clusters_with_outer_waters": [{"its_form_in_this_cluster": {"form": "[Si(C₃H₃O₄)(OH)₃(H₂O)]", "spin": "singlet", "shape": "trigonal bipyramidal", "donors": {"carboxyl O of C₃H₃O₄": 1, "OH": 3, "H₂O": 1}, "the_ligands'_movable_protons_are_on": {"carboxyl O": 1}}, "hydrogen_bonds_given_to_the_outer_waters": 4, "hydrogen_bonds_taken_from_them": 5, "ωB97M-V_charge_on_them_e": 0.19, "B3LYP-D4_bonds_to_the_centre_Å": {"carboxyl O of C₃H₃O₄": [1.832], "OH": [1.654, 1.663, 1.665], "H₂O": [1.854]}, "ωB97M-V_chemical_potential_less_that_with_no_outer_waters_kJ_per_mol": 6.0}], "the_first_cluster's_B3LYP-D4_atoms_Å": "Si 0.000 0.000 0.000; O -0.480 1.760 0.173; C -0.945 2.403 1.201; O -1.706 1.908 2.039; C -0.480 3.840 1.291; C 1.028 3.987 1.282; O 1.803 3.024 1.290; O 1.426 5.227 1.272; H -0.874 4.397 0.425; H -0.875 4.322 2.196; O -0.236 0.168 -1.628; O 1.492 0.337 0.658; O -1.229 -0.550 0.975; H 0.075 -0.547 -2.241; H 1.602 1.280 0.908; H 2.465 5.330 1.199; H -1.695 0.179 1.441; O 0.537 -1.768 -0.149; H -0.163 -2.440 -0.469; H 1.386 -1.975 -0.643; O 0.749 -1.616 -3.414; H 1.517 -1.940 -2.893; H 0.182 -2.393 -3.535; O 4.557 2.972 1.744; H 4.949 2.442 1.033; H 3.588 2.898 1.603; O -2.016 -4.601 1.341; H -1.624 -3.929 1.950; H -1.540 -5.441 1.529; O 2.854 2.916 -1.555; H 2.621 2.847 -0.613; H 1.996 2.792 -2.032; O 3.932 5.406 -1.725; H 4.801 5.327 -2.148; H 3.548 4.491 -1.744; O 3.991 -0.247 -0.314; H 3.121 -0.020 0.095; H 4.549 -0.535 0.424; O 3.928 5.575 0.993; H 4.017 5.585 0.004; H 4.343 4.725 1.267; O -1.241 -3.450 -0.946; H -0.862 -4.116 -1.540; H -1.545 -3.951 -0.137; O -0.958 -2.541 2.848; H -0.012 -2.659 3.024; H -1.002 -1.819 2.175; O 0.445 2.533 -2.818; H 0.146 1.682 -2.413; H 0.551 2.339 -3.762; O 2.726 -2.267 -1.562; H 3.137 -3.134 -1.422; H 3.344 -1.594 -1.171; O -0.717 -7.039 1.770; H 0.243 -6.946 1.875; H -1.007 -7.479 2.585"}], "run_times": ["a search by a learned potential (OrbMol-v2, with a cheap continuum), with single points by B3LYP-D4 in C-PCM water in PySCF, 3 runs (3 to 15 atoms): 18 to 197 s each on 8 vCPUs (AMD EPYC, Intel Xeon).", "relaxation of the likeliest forms by B3LYP-D4 in C-PCM water, in PySCF, 4 runs (3 to 11 atoms): 17 to 144 s each on 4 vCPUs (AMD EPYC).", "a search by a learned potential (OrbMol-v2, with a cheap continuum), with single points and forces by B3LYP-D4 in C-PCM water in PySCF, 2 runs (11 to 15 atoms): 92 to 156 s each on 8 vCPUs (AMD EPYC).", "vibrations by B3LYP-D4 in C-PCM water, in PySCF, 4 runs (3 to 11 atoms): 5 to 209 s each on 4 vCPUs (AMD EPYC).", "def2-TZVPD single points in PySCF, in four functionals in SMD water, and in ωB97M-V also in C-PCM and a vacuum, 14 runs (3 to 17 atoms): 11 to 429 s each on 4 vCPUs (AMD EPYC, Intel Xeon).", "a search for forms with more bound waters by a learned potential (OrbMol-v2, with a cheap continuum), with single points by B3LYP-D4 in C-PCM water in PySCF, 2 runs (15 to 23 atoms): 43 to 87 s each on 8 vCPUs (AMD EPYC, Intel Xeon).", "a search of outer waters by a learned potential (OrbMol-v2, with a cheap continuum), 11 runs (45 to 56 atoms): 634 to 1,184 s each on 32 vCPUs (AMD EPYC, Intel Xeon).", "relaxation with outer waters by B3LYP-D4 in C-PCM water, in PySCF, 11 runs (45 to 56 atoms): 370 to 1,718 s each on 16 vCPUs (AMD EPYC, Intel Xeon).", "vibrations with outer waters by B3LYP-D4 in C-PCM water, in PySCF, 9 runs (45 to 56 atoms): 1,275 to 2,318 s each on 32 vCPUs (AMD EPYC, Intel Xeon).", "def2-TZVPD single points in PySCF, in three functionals in SMD water, 9 runs (45 to 47 atoms): 548 to 1,094 s each on 16 vCPUs (AMD EPYC, Intel Xeon).", "a search by a learned potential (OrbMol-v2, with a cheap continuum), with single points by B3LYP-D4 in C-PCM water in PySCF (23 atoms): 235 s on 16 vCPUs (AMD EPYC).", "relaxation of the likeliest forms by B3LYP-D4 in C-PCM water, in PySCF, 2 runs (20 atoms): 256 to 422 s each on 8 vCPUs (Intel Xeon).", "a search by a learned potential (OrbMol-v2, with a cheap continuum), with single points and forces by B3LYP-D4 in C-PCM water in PySCF, 2 runs (20 to 23 atoms): 261 to 356 s each on 16 vCPUs (AMD EPYC).", "vibrations by B3LYP-D4 in C-PCM water, in PySCF, 2 runs (14 to 17 atoms): 152 to 290 s each on 16 vCPUs (AMD EPYC).", "def2-TZVPD single points in PySCF, in three functionals in SMD water, 2 runs (53 to 56 atoms): 677 to 826 s each on 32 vCPUs (AMD EPYC)."]}